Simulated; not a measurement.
{"formula": "InAl2F9", "space_group": "P321", "property": "band gap", "method": {"name": "HSE06, without phonons or spin–orbit coupling, but for the values that name the coupling", "program": "dft"}, "notes": ["HSE06's band edges were sought on its k-mesh, at points where the ground state's bands lie at or near their edges, and where its own levels pointed to a narrower gap. So a place that symmetry doesn't fix is usually taken from those bands, and is only rough.", "Coordinates of k are in the reciprocal axes of the conventional cell."], "values": {"band_gap_eV": 7.85, "gap_type": "indirect", "valence_top_at": "near k = (0, 0, 0.44)", "conduction_bottom_at": "Γ", "least_direct_gap_eV": 8.01, "least_direct_gap_at": "near k = (0, 0, 0.06)", "band_gap_with_spin_orbit_eV": 7.85}, "structure": {"cell": {"a": 5, "c": 6.775}, "sites": [["In", "1a", 0, 0, 0], ["Al", "2d", "1/3", "2/3", 0.351], ["F", "3f", 0.5864, 0, 0.5], ["F", "6g", 0.0761, 0.352, 0.1933]], "relaxed_in": "r²SCAN", "starting_structure": "a calculated one, made by putting other elements into a structure from the Materials Project or the Crystallography Open Database and relaxing it with the learned potential PET-OMat"}, "ground_state": {"method": "r²SCAN", "program": "dft", "energy_above_hull_meV_per_atom": 28, "band_gap_eV": 6.34, "magnetic_order": "none"}, "notes_on_the_results": {"notes": ["Spin–orbit coupling doesn't change the gap in r²SCAN on this structure, and so is taken not to change HSE06's."], "on_the_method": {"known_error": "In our tests on 19 halides to which it gave over 6 eV, HSE06 was 2 eV narrower than the measured gap on average."}}, "run_times": {"this_property": ["HSE06 single point with band energies (12 atoms, 36 k-points, bands at 5 k-points): 13 s on 16 vCPUs (Intel Xeon Platinum 8488C).", "r²SCAN+SOC single point with band energies (12 atoms, 100 k-points, with a search for the band edges over many further k-points): 14 s on 16 vCPUs (AMD EPYC).", "Together these used 7.2 vCPU-minutes.", "Of these, the runs added for a study of the band edges with spin–orbit coupling (methods run: r²SCAN+SOC) used 3.7 vCPU-minutes.", "A calculation may also rest on runs that weren't added for it."]}}